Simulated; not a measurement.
{"formula": "CoMnAsO6", "space_group": "C2/c", "property": "phonon spectrum", "method": {"name": "harmonic phonons by finite displacements in r²SCAN+U", "program": "The DFT code for the forces and phonopy 4.13 for the interpolation, with our own scripts for the force constants and sums", "known_error": "In our tests of r²SCAN on magnetic insulators, mostly with a U, the highest optical frequency at Γ, without any longitudinal shift, was typically 1% from the measured one and at worst 35% (17 crystals), and the entropy, which lacks the spins' part, up to 22% too low (4)."}, "notes": ["The force constants are from frozen waves at 6 distinct wavevectors, on a superlattice that is at least 9 Å across.", "The LO–TO splitting is from Born charges and ε∞ found by perturbation theory with PBEsol+U, on the crystal as relaxed in PBEsol+U, with a U of 3.32 eV on Co and 3.9 eV on Mn, so the longitudinal modes and the highest frequency are less sure than the rest.", "On a superlattice under 10 Å across the displacements may be off by 5% or more, since it has few of the long waves on which they rest.", "The sums over the modes are given whether or not the crystal survives to each temperature, and leave out anharmonicity, thermal expansion and the spins' part.", "An instability between the calculated wavevectors could be missed, as could a weak one to a uniform strain.", "The Debye temperature is that of a Debye spectrum with the same mean frequency, and can lie far from the usual one, which rests on the sound waves.", "The dispersion's lines are in the reciprocal axes of the conventional cell, and run from Γ up to the wave that doubles the primitive cell. A point with * is interpolated, which is least sure for the lowest branches, and can make a real mode imaginary. At ζ = 0 the longitudinal modes have their shift for that direction. On a superlattice under 10 Å across, a low mode with * can be off by half or more, as one was in our test of HfVGe.", "Wavevectors q are in the reciprocal axes of the conventional cell. After ≡ comes the shortest equivalent one.", "The remaining notes are on the crystal's structure and ground state.", "The crystal's structure is within 0.1 Å of space group P-31c.", "In our tests on oxides, the gap in r²SCAN with a U missed measured ones by 0.5 eV on average, and was about as often too wide as too narrow.", "r²SCAN+U can choose the wrong magnetic order, or give one to a crystal that really has none.", "With a U, an order of the d orbitals can distort a crystal far more than it really does."], "caution": "Some of these results are doubtful; see the notes after them.", "structure": {"cell": {"a": 4.759, "b": 8.341, "c": 8.634, "beta": 90.55}, "sites": [["Co", "4a", 0, 0, 0], ["Mn", "4e", 0, 0.3359, 0.25], ["As", "4e", 0, 0.6687, 0.25], ["O", "8f", 0.1525, 0.494, 0.8672], ["O", "8f", 0.171, 0.1767, 0.8669], ["O", "8f", 0.1829, 0.1746, 0.3659]], "relaxed_in": "r²SCAN+U (U = 2.3 eV on Co and 1.7 eV on Mn)", "starting_structure": "a calculated one from the Alexandria database"}, "values": {"has_imaginary_modes": false, "highest_frequency_cm-1": 738, "optical_frequencies_at_gamma_cm-1": [118, 129, 183, 186, 198, 213, 216, 228, 231, 241, 269, 279, 283, 325, 334, 340, 369, 376, 379, 390, 390, 422, 424, 428, 431, 435, 469, 490, 513, 518, 518, 532, 542, 545, 548, 566, 573, 573, 582, 583, 590, 606, 630, 651, 662, 666, 682, 690, 705, 716, 721], "frequencies_at_zone_boundary_cm-1": {"q = (0, 0, 1/2)": [70, 70, 82, 82, 129, 129, 207, 207, 219, 219, 221, 221, 286, 286, 300, 300, 306, 306, 355, 355, 384, 384, 388, 388, 425, 425, 431, 431, 453, 453, 508, 508, 520, 520, 527, 527, 555, 555, 575, 575, 577, 577, 586, 586, 659, 659, 664, 664, 679, 679, 706, 706, 718, 718], "q = (1/2, 1/2, 0)": [131, 141, 158, 167, 168, 178, 183, 198, 205, 211, 220, 257, 258, 286, 294, 306, 311, 315, 323, 350, 355, 360, 362, 366, 377, 412, 419, 419, 460, 481, 491, 508, 521, 526, 533, 535, 539, 562, 577, 583, 591, 607, 608, 617, 617, 624, 626, 659, 685, 696, 700, 711, 715, 721], "q = (1, 0, 0) ≡ (0, 1, 0)": [135, 147, 159, 162, 166, 172, 174, 193, 204, 214, 234, 242, 254, 283, 293, 300, 306, 323, 330, 353, 355, 357, 361, 369, 372, 420, 422, 422, 454, 483, 509, 512, 523, 523, 534, 536, 551, 564, 565, 570, 583, 596, 607, 610, 617, 625, 628, 666, 686, 696, 698, 712, 720, 721], "q = (1/2, 1/2, 1/2)": [144, 144, 152, 157, 173, 174, 188, 193, 213, 214, 223, 234, 269, 277, 289, 297, 327, 328, 328, 331, 353, 357, 367, 367, 393, 394, 417, 422, 470, 470, 497, 504, 514, 522, 531, 546, 560, 565, 572, 584, 590, 590, 597, 610, 625, 633, 643, 644, 690, 692, 704, 705, 716, 717], "q = (1, 0, 1/2) ≡ (0, 1, 1/2)": [145, 145, 155, 155, 168, 168, 188, 188, 213, 213, 226, 226, 266, 266, 296, 296, 327, 327, 335, 335, 351, 351, 366, 366, 401, 401, 422, 422, 467, 467, 507, 507, 523, 523, 535, 535, 561, 561, 571, 571, 598, 598, 602, 602, 626, 626, 637, 637, 691, 691, 707, 707, 721, 721]}, "dispersion_cm-1": {"(ζ, 0, 0)": {"ζ = 0": [0, 0, 0, 118, 129, 184, 186, 198, 213, 216, 230, 231, 258, 269, 279, 285, 325, 334, 341, 369, 379, 390, 390, 413, 422, 424, 428, 431, 435, 469, 490, 513, 518, 520, 532, 545, 548, 562, 573, 573, 582, 583, 590, 606, 630, 651, 662, 666, 678, 681, 691, 705, 716, 721], "ζ = 1/2*": [135, 147, 153, 166, 180, 183, 192, 195, 205, 208, 232, 233, 245, 276, 286, 304, 312, 316, 332, 343, 356, 363, 371, 392, 398, 403, 409, 410, 458, 477, 487, 503, 522, 526, 531, 536, 548, 560, 569, 583, 588, 605, 607, 616, 616, 626, 639, 651, 688, 699, 702, 708, 718, 719], "ζ = 1": [135, 147, 159, 162, 166, 172, 174, 193, 204, 214, 234, 242, 254, 283, 293, 300, 306, 323, 330, 353, 355, 357, 361, 369, 372, 420, 422, 422, 454, 483, 509, 512, 523, 523, 534, 536, 551, 564, 565, 570, 583, 596, 607, 610, 617, 625, 628, 666, 686, 696, 698, 712, 720, 721]}, "(0, ζ, 0)": {"ζ = 0": [0, 0, 0, 118, 129, 183, 186, 198, 213, 216, 228, 241, 244, 269, 279, 283, 325, 334, 340, 369, 376, 390, 390, 414, 422, 425, 428, 431, 435, 469, 490, 513, 518, 528, 532, 542, 548, 566, 573, 573, 582, 583, 590, 606, 630, 651, 662, 664, 681, 682, 690, 705, 716, 721], "ζ = 1/2*": [83, 93, 140, 153, 157, 172, 194, 196, 208, 219, 221, 228, 240, 255, 285, 290, 323, 326, 333, 365, 373, 377, 380, 392, 402, 418, 420, 426, 460, 464, 499, 515, 517, 520, 527, 551, 555, 556, 568, 570, 584, 598, 599, 610, 619, 626, 660, 666, 676, 690, 702, 704, 715, 721], "ζ = 1": [135, 147, 159, 162, 166, 172, 174, 193, 204, 214, 234, 242, 254, 283, 293, 300, 306, 323, 330, 353, 355, 357, 361, 369, 372, 420, 422, 422, 454, 483, 509, 512, 523, 523, 534, 536, 551, 564, 565, 570, 583, 596, 607, 610, 617, 625, 628, 666, 686, 696, 698, 712, 720, 721]}, "(0, 0, ζ)": {"ζ = 0": [0, 0, 0, 118, 129, 183, 186, 198, 216, 226, 231, 234, 269, 271, 279, 288, 325, 334, 352, 369, 377, 379, 390, 390, 422, 424, 428, 431, 435, 469, 490, 513, 518, 518, 532, 545, 548, 548, 573, 573, 582, 583, 590, 602, 630, 651, 662, 666, 668, 681, 691, 705, 716, 721], "ζ = 1/4*": [37, 41, 69, 103, 112, 177, 194, 196, 215, 224, 227, 230, 277, 280, 285, 293, 317, 324, 352, 363, 379, 383, 388, 390, 423, 426, 427, 434, 439, 464, 496, 513, 518, 519, 529, 537, 550, 554, 573, 576, 578, 580, 584, 597, 642, 654, 664, 668, 677, 683, 688, 706, 717, 723], "ζ = 1/2": [70, 70, 82, 82, 129, 129, 207, 207, 219, 219, 221, 221, 286, 286, 300, 300, 306, 306, 355, 355, 384, 384, 388, 388, 425, 425, 431, 431, 453, 453, 508, 508, 520, 520, 527, 527, 555, 555, 575, 575, 577, 577, 586, 586, 659, 659, 664, 664, 679, 679, 706, 706, 718, 718]}}, "density_of_states": {"bin_width_cm-1": 40, "percent_of_modes": [0, 0, 1, 5, 7, 8, 4, 6, 6, 8, 6, 3, 6, 8, 8, 8, 4, 9, 1]}, "mean_frequency_cm-1": 429, "mean_frequency_by_element_cm-1": {"Co": 216, "Mn": 357, "As": 298, "O": 499}, "debye_temperature_of_the_mean_frequency_K": 824, "widest_gap_cm-1": 0, "zero_point_energy_meV_per_atom": 79.9, "vibrational_free_energy_meV_per_atom": {"50 K": 80, "100 K": 79, "200 K": 74, "298 K": 63, "600 K": -5, "1000 K": -150}, "vibrational_entropy_J_per_K_mol_atoms": {"50 K": 0.4, "100 K": 2.2, "200 K": 8.1, "298 K": 14.1, "600 K": 28.3, "1000 K": 40.3}, "isochoric_heat_capacity_J_per_K_mol_atoms": {"50 K": 1.1, "100 K": 4.9, "200 K": 12.6, "298 K": 17.4, "600 K": 22.6, "1000 K": 24.0}, "isochoric_specific_heat_at_298_K_J_per_g_K": 0.549, "mean_on_site_force_constant_N_per_m": {"Co": 182, "Mn": 504, "As": 497, "O": 257}, "rms_displacement_along_one_axis_at_298_K_Å": {"Co": 0.063, "Mn": 0.053, "As": 0.053, "O": 0.065}, "rms_displacement_along_one_axis_at_0_K_Å": {"Co": 0.038, "Mn": 0.034, "As": 0.032, "O": 0.05}, "rms_displacement_by_axis_at_298_K_Å": {"Co": {"a": 0.063, "b": 0.063, "c": 0.062}, "Mn": {"a": 0.05, "b": 0.049, "c": 0.059}, "As": {"a": 0.049, "b": 0.05, "c": 0.058}, "O": {"a": 0.064, "b": 0.064, "c": 0.068}}}, "ground_state": {"method": "r²SCAN+U", "program": "dft", "energy_above_hull_meV_per_atom": 52, "magnetic_order": "antiferromagnetic", "kind_of_order_is_decided_in_this_method": false}, "notes_on_the_results": {"notes": ["The optical frequencies at Γ are without the shift of the longitudinal modes, which takes none above the highest.", "The zone's boundary is listed only where a wave doubles the cell. The softest mode there has 35% of its kinetic energy on O, 28% on As, 20% on Mn and 17% on Co.", "The spectrum has no gap wider than 6 cm⁻¹.", "The forces are those of its calculated antiferromagnetic order at 0 K.", "Its d or f orbitals are ordered, and how its modes split depends on which of their states the search found.", "The remaining notes are on the crystal's structure and ground state.", "The crystal's relaxation began in space group P-31c with 18 atoms in the primitive cell, and didn't keep that symmetry."]}, "run_times": {"this_property": ["r²SCAN+U single point, 134 runs (spin-polarised): from 43 s to 11 min (both of those: 36 atoms, 192 k-points) on 16 vCPUs, summing to 9.6 h.", "PBEsol+U single point, 3 runs (36 atoms, spin-polarised): from 15 s (36 k-points) to 19 s (128 k-points) on 16 vCPUs, summing to 52 s.", "PBEsol+U search for the lowest filling of the orbitals (36 atoms, 12 k-points, spin-polarised, light settings): 4.0 min on 4 vCPUs (Intel Xeon).", "PBEsol+U relaxation (36 atoms, 54 k-points, spin-polarised, 6 steps): 20 s on 16 vCPUs (AMD EPYC).", "PBEsol+U single point with band energies, 2 runs (36 atoms, 128 k-points, spin-polarised): 29 s (bands at 34 k-points) and 85 s (bands at 144 k-points) on 16 vCPUs.", "PBEsol+U DFPT permittivity and Born charges with their ground state (36 atoms, 128 k-points, further k-points of its own for the field's response, spin-polarised): 27 min on 16 vCPUs (Intel Xeon).", "phonopy, phonon spectrum and thermal properties from given force constants (18 atoms): 11 s on 4 vCPUs (AMD EPYC).", "phonopy, phonon density of states from given force constants (18 atoms): 5 s on 4 vCPUs (AMD EPYC).", "phonopy, phonon dispersion from given force constants (18 atoms): 2 s on 4 vCPUs (AMD EPYC).", "Together these used 162 vCPU-hours."]}}